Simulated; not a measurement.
{"formula": "C16H12N2S3", "space_group": "P-1", "property": "relaxed structure and formation energy", "method": {"name": "r²SCAN+rVV10", "program": "dft", "known_error": "On molecular and organic crystals with hydrogen in our tests, none with a Hubbard U, it put 14 formation energies 0.1 eV per atom below their measured enthalpies, and made volumes 5% too small, on average. Its competing phases and elements may have used any of our builds. Put on one zero, their energies agreed within 0.13 meV per atom in nine of ten, but about one magnetic run in fifty ended in another state."}, "notes": ["The hull is built from a list of measured and predicted phases of these elements, in the same method. Most of those were relaxed by a learned potential and then loosely by DFT, which in a few left the potential's cell as it was.", "The formation energy leaves out zero-point energy, which matters with so much hydrogen.", "The cohesive energy is relative to free atoms, and not to free molecules.", "An organic compound can lie far above the hull and still keep, since its bonds change only over high barriers.", "The groups are judged by their atoms' distances, and leave out bonds to metals.", "A label such as C1 counts that element's sites, in the structure's order.", "The formation energy is relative to graphite, H₂ molecules, N₂ molecules and orthorhombic S₈.", "Our list of phases has no other structure of this formula, so none was compared.", "In a crystal of molecules, the gap in r²SCAN+rVV10 was typically 35 to 45% narrower than by G₀W₀ in our tests."], "structure": {"cell": {"a": 6.327, "b": 7.81, "c": 15.27, "alpha": 77.96, "beta": 88.98, "gamma": 74.43}, "sites": [["C", "2i", 0.0216, 0.2097, 0.0171], ["C", "2i", 0.0281, 0.2871, 0.0912], ["C", "2i", 0.0768, 0.6179, 0.7849], ["C", "2i", 0.0958, 0.2019, 0.4181], ["C", "2i", 0.1953, 0.1973, 0.96], ["C", "2i", 0.2097, 0.3516, 0.1062], ["C", "2i", 0.2199, 0.5742, 0.7095], ["C", "2i", 0.2438, 0.1865, 0.4953], ["C", "2i", 0.282, 0.8431, 0.2658], ["C", "2i", 0.2997, 0.7685, 0.3571], ["C", "2i", 0.3758, 0.2595, 0.9764], ["C", "2i", 0.3768, 0.1183, 0.6343], ["C", "2i", 0.386, 0.3359, 0.05], ["C", "2i", 0.397, 0.0452, 0.7265], ["C", "2i", 0.4325, 0.9341, 0.2244], ["C", "2i", 0.4708, 0.7887, 0.4065], ["H", "2i", 0.0098, 0.889, 0.5642], ["H", "2i", 0.1182, 0.8392, 0.9946], ["H", "2i", 0.1491, 0.8303, 0.226], ["H", "2i", 0.1896, 0.169, 0.3601], ["H", "2i", 0.1923, 0.1381, 0.9019], ["H", "2i", 0.1826, 0.6988, 0.3885], ["H", "2i", 0.2828, 0.9717, 0.758], ["H", "2i", 0.3165, 0.6727, 0.6927], ["H", "2i", 0.3352, 0.4389, 0.7297], ["H", "2i", 0.4139, 0.9912, 0.1531], ["H", "2i", 0.51, 0.2476, 0.9309], ["H", "2i", 0.4715, 0.6215, 0.9354], ["N", "2i", 0.1291, 0.6953, 0.8452], ["N", "2i", 0.218, 0.1077, 0.5768], ["S", "2i", 0.0724, 0.5626, 0.6119], ["S", "2i", 0.1744, 0.438, 0.2025], ["S", "2i", 0.4636, 0.2849, 0.48]], "relaxed_in": "r²SCAN+rVV10", "before_relaxation": {"source": "a measured one from the Crystallography Open Database", "space_group": "P-1", "cell": {"a": 6.371, "b": 7.875, "c": 15.339, "alpha": 78.62, "beta": 89.54, "gamma": 74.71}, "sites": [["C", "2i", 0.0177, 0.2117, 0.0178], ["C", "2i", 0.0252, 0.2884, 0.0921], ["C", "2i", 0.0779, 0.6183, 0.7844], ["C", "2i", 0.0931, 0.2033, 0.4181], ["C", "2i", 0.1888, 0.1997, 0.9616], ["C", "2i", 0.2038, 0.3525, 0.1072], ["C", "2i", 0.2192, 0.5752, 0.7086], ["C", "2i", 0.2411, 0.188, 0.4956], ["C", "2i", 0.2851, 0.843, 0.2659], ["C", "2i", 0.3029, 0.7694, 0.3563], ["C", "2i", 0.3679, 0.2616, 0.9784], ["C", "2i", 0.3762, 0.1195, 0.6334], ["C", "2i", 0.3784, 0.3377, 0.0515], ["C", "2i", 0.3968, 0.0465, 0.7249], ["C", "2i", 0.4337, 0.9336, 0.2258], ["C", "2i", 0.4736, 0.7891, 0.4057], ["H", "2i", 0.0025, 0.8779, 0.5661], ["H", "2i", 0.1031, 0.8314, 0.9937], ["H", "2i", 0.1697, 0.8317, 0.2306], ["H", "2i", 0.1791, 0.1694, 0.3672], ["H", "2i", 0.1848, 0.1486, 0.9107], ["H", "2i", 0.2021, 0.7076, 0.3834], ["H", "2i", 0.2965, 0.9847, 0.7525], ["H", "2i", 0.2992, 0.6681, 0.6919], ["H", "2i", 0.3282, 0.4583, 0.7291], ["H", "2i", 0.4178, 0.9823, 0.1637], ["H", "2i", 0.4842, 0.2511, 0.939], ["H", "2i", 0.4992, 0.6214, 0.9367], ["N", "2i", 0.1321, 0.6947, 0.8445], ["N", "2i", 0.2153, 0.1092, 0.5757], ["S", "2i", 0.0703, 0.5639, 0.6115], ["S", "2i", 0.1704, 0.4381, 0.2039], ["S", "2i", 0.4603, 0.2844, 0.4812]]}}, "values": {"formation_energy_eV_per_atom": 0.024, "energy_above_hull_meV_per_atom": 194, "cohesive_energy_eV_per_atom": 5.13, "band_gap_eV": 3.38, "gap_is_direct": false, "least_direct_gap_eV": 3.39, "density_g_per_cm3": 1.54, "volume_Å3_per_atom": 10.76, "magnetic_order": "none", "covalent_groups_of_non_metals_per_formula_unit": {"C16H12N2S3": 1}, "dimensions_of_bonding": 0, "is_polar": false, "nearest_neighbours_Å": {"C–H": 1.08, "C–N": 1.29, "C–C": 1.39, "C–S": 1.73}, "neighbours": {"C1, C5, C9, C10, C11, C13, C14 and C15": "1 H at 1.08 to 1.09 Å and 2 C at 1.39 to 1.40 Å (C–C–C 118 to 121°)", "C2 and C12": "1 N at 1.38 Å and 2 C at 1.40 to 1.42 Å", "C3 and C8": "1 N at 1.29 to 1.30 Å, 1 C at 1.48 to 1.49 Å (N–C–C 123 to 124°) and 1 S at 1.75 to 1.76 Å", "C4 and C7": "2 H at 1.09 to 1.10 Å (108 to 109° apart), 1 C at 1.48 to 1.49 Å and 1 S at 1.80 to 1.83 Å (C–C–S 108 to 114°)", "C6 and C16": "2 C at 1.39 to 1.42 Å (122° apart) and 1 S at 1.73 Å", "H1, H2, H3, H4, H5, H6, H7, H8, H9, H10, H11 and H12": "1 C at 1.08 to 1.10 Å", "N1 and N2": "2 C at 1.29 to 1.38 Å (111° apart)", "S1, S2 and S3": "2 C at 1.73 to 1.83 Å (89 to 100° apart)"}, "lowest_mixture_of_other_formulas": [{"formula": "C", "share_of_atoms": 0.455}, {"formula": "(NH4)2S5", "space_group": "P2_1/c", "share_of_atoms": 0.227, "formation_energy_eV_per_atom": -0.3, "structure_is_from": "the Materials Project"}, {"formula": "(NH4)2S", "space_group": "Fm-3m", "share_of_atoms": 0.167, "formation_energy_eV_per_atom": -0.377, "structure_is_from": "OQMD"}, {"formula": "CH4", "space_group": "I-43m", "share_of_atoms": 0.151, "formation_energy_eV_per_atom": -0.258, "structure_is_from": "the Materials Project"}], "energy_above_that_mixture_meV_per_atom": 194}, "measured": ["Measured at 100 K: a = 6.371 Å, b = 7.875 Å, c = 15.339 Å, α = 78.62°, β = 89.54° and γ = 74.71° (Strasser et al., Acta Crystallographica E, 2011; COD 2229563). The relaxed volume is 2.3% smaller. In the measured cell, the relaxed fractional coordinates put every atom but H within 0.06 Å of its measured place, and every H within 0.21 Å. A measured place of H is often rough, above all where it was found with X-rays, which hardly see H and put it too near the atom that it is bonded to."], "notes_on_the_results": {"notes": ["DFT reaches this structure both by itself and after a learned potential has taken the relaxation's first steps. No distortion of lower symmetry was looked for, except any that an order of spins or orbitals brings, so the crystal may be unstable against one.", "The strongest bonds, judged by their lengths, form separate C₁₆H₁₂N₂S₃ groups, and the shortest contact between those is H–H at 2.31 Å. Between atoms other than H it is C–C at 3.32 Å.", "No moments survive from a start with parallel spins.", "The band gap is indirect, from the zone-boundary point k = (0, 0.5, 0) to a point near k = (−0.29, 0.39, 0.39). The least direct gap lies at the zone-boundary point k = (0, 0.5, 0). Here k is in the reciprocal axes of the conventional cell."]}, "run_times": {"relaxation_and_ground_state": ["The learned potential PET-MAD, first guess at the structure, which DFT may not use (66 atoms): 49 s on 4 vCPUs (AMD EPYC).", "r²SCAN+rVV10 single point, 2 runs (66 atoms, 18 k-points, spin-polarised): 20 to 26 s each on 16 vCPUs.", "r²SCAN+rVV10 relaxation, 4 runs (66 atoms): from 17 s (12 k-points, 5 steps) to 42 s (18 k-points, 15 steps) on 16 vCPUs (AMD EPYC), summing to 1.8 min.", "r²SCAN+rVV10 single point with band energies, 2 runs (66 atoms, 18 k-points): 21 s (bands at 46 k-points) and 28 s (bands at 71 k-points) on 16 vCPUs (AMD EPYC).", "Together these used 57 vCPU-minutes."]}}